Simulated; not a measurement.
{"formula": "Tl2MnPdBr6", "space_group": "C2/m", "property": "magnetic ground state among collinear orders", "method": {"name": "r²SCAN+U+rVV10 (U = 1.7 eV on Mn)", "program": "dft", "known_error": "On oxides and halides with a U in our tests, it told rightly whether a magnet has a net moment or is an antiferromagnet in 158 of 184, missed measured ordered moments by 0.3 μB on average, and gave an order to 10 of 11 that really have none. Its competing phases and elements may have used any of our builds. Put on one zero, their energies agreed within 0.13 meV per atom in nine of ten, but about one magnetic run in fifty ended in another state."}, "notes": ["The moments are spins alone, and a site's is that within a sphere whose radius is about 0.4 of its atom's shortest bond.", "The values with spin–orbit coupling rest on a further run, with no atom moved and the spins started along c. All the others leave it out.", "In our tests on five chlorides and bromides, the gap in r²SCAN with a U was up to 1.5 eV too narrow."], "caution": "Some of these results are doubtful; see the notes after them.", "values": {"magnetic_order": "antiferromagnetic", "kind_of_order_is_decided_in_this_method": true, "net_moment_μB_per_formula_unit": 0.0, "site_moments_μB": {"Mn": [4.47, -4.47]}, "with_spin_orbit": {"sizes_of_spin_moments_μB": {"Mn": 4.47}}, "without_it_on_the_same_k_points": {"sizes_of_spin_moments_μB": {"Mn": 4.47}}, "list_of_orders": [{"order": "the ground state's order (spins opposed in all of the Mn–Mn pairs at 5.79 Å, none at 7.17 Å and all at 7.74 Å)", "energy_meV_per_magnetic_atom": -2.7}, {"order": "spins opposed in all of the Mn–Mn pairs at 5.79 Å, all at 7.17 Å and half at 7.74 Å", "energy_meV_per_magnetic_atom": -1.8}, {"order": "spins opposed in all of the Mn–Mn pairs at 5.79 Å, none at 7.17 Å and none at 7.74 Å", "energy_meV_per_magnetic_atom": -1.7}, {"order": "spins opposed in none of the Mn–Mn pairs at 5.79 Å, none at 7.17 Å and all at 7.74 Å", "energy_meV_per_magnetic_atom": -1.0}, {"order": "parallel spins", "energy_meV_per_magnetic_atom": 0}]}, "structure": {"cell": {"a": 13.721, "b": 7.171, "c": 5.791, "beta": 96.07}, "sites": [["Tl", "4i", 0.3075, 0, 0.78], ["Mn", "2a", 0, 0, 0], ["Pd", "2d", 0, 0.5, 0.5], ["Br", "4i", 0.1717, 0, 0.2314], ["Br", "8j", 0.0842, 0.2628, 0.7509]], "relaxed_in": "r²SCAN+U+rVV10 (U = 1.7 eV on Mn)", "starting_structure": "a calculated one from the Alexandria database"}, "ground_state": {"method": "r²SCAN+U+rVV10", "program": "dft", "energy_above_hull_meV_per_atom": 27}, "notes_on_the_results": {"notes": ["By their coarse meshes of k-points, the list's energies can be several meV off.", "The crystal's relaxation began in space group P-1 with 10 atoms in the primitive cell, and ended within 0.03 Å of the higher symmetry of space group C2/m.", "Spins are opposed in all of the Mn–Mn pairs at 5.79 Å and in none at 7.17 Å.", "This is the lowest state found from six collinear starts. The list's distances and energies, per Mn, are from rougher runs with fewer k-points, on the structure relaxed from parallel spins. With the two compared states relaxed and with the full k-points, this state lies 2.4 meV per Mn below parallel spins. The list leaves out further states, from +1.1 up."]}}